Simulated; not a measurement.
{"film": "amorphous SiO₂ of ordinary density, built by bond switching", "guest": "Be", "charge": "0", "method": "Plane-wave PAW DFT in our DFT code, at Γ, in fixed periodic cells with one added atom of the guest. Many starts were proposed by a learned potential, and r²SCAN found every structure here, with a cutoff of 330 eV, coarse grids and a held total spin. Energies are single points at those structures, with a free spin and the program's search for lower electronic states, in r²SCAN, r²SCAN+rVV10 and PBEsol at 570 eV, and in HSE06 and DD-PBE0 at 510 eV. (The cutoffs are smooth, and the program's warnings quote their upper ends, 10% higher.) Another method may prefer another site, spin or path than r²SCAN's. DD-PBE0 is PBE0 with 1/ε∞ of exact exchange, here 0.47. A full shell with a wide gap was tested for a magnetic state only in r²SCAN. There is no spin–orbit coupling, and no thermal or zero-point term. A cell's highest filled and lowest empty Kohn–Sham levels are given where they lie at the guest, shifted for its images, which can put them outside the gap.", "cells": "The film is modelled by 5 periodic cells, with no surface, which were chosen from 12 for a low energy and a wide gap. Each was built from chosen groups, with no dangling bond, by Wooten, Winer and Weaire's bond switching on our own rough springs, at a chosen 2.2 g/cm³, so its chemistry is assumed, and a deposited film has more defects. The learned potential PET-MAD-S 1.6 then relaxed each, with or without a brief anneal, and kept whichever of 50 or more local disturbances lowered it, and r²SCAN+rVV10 relaxed it to zero stress. This record uses 2 of them.", "check_against_measurements": "This film and charge haven't been checked. In the method's main check, which it missed, singly charged ions' barriers in SiO₂ and As₂Se₃ were about a quarter too low. Six looser comparisons were from 56% too low to 31% too high, and four disputed or doubtful measurements were missed by factors of 2 to 9.", "known_errors": "Cells' barriers scatter by a median 21% of their mean. A missed chain leaves a barrier too high, and a missed site too low. Searched twice as hard from another seed, 11 barriers under 2.8 eV moved by a mean of 7% (37% at worst). Higher ones are usually too high: 11 moved by a mean of 12% (39% at worst), mostly downwards. The RPA, at r²SCAN's structures, differed from 113 full shells' barriers by a mean of 4%, and VASP's r²SCAN from 14 barriers by 1%. In cells four times as large, 9 barriers at charge +1 moved by a mean of 1.4%, and 3 other saddles weren't found again. Real films have rarer and deeper traps, and other defects, than a few small cells do.", "film_alone": {"atoms_in_a_cell": {"Si": 36, "O": 72}, "density_g_per_cm3": 2.27, "r²SCAN_permittivity_at_Γ_as_a_median_of_three_cells": {"static": 3.81, "optical": 2.13}, "gap_at_Γ_eV": {"r²SCAN": 6.45, "r²SCAN+rVV10": 6.32, "PBEsol": 5.72, "HSE06": 7.55, "DD-PBE0": 10.63}}, "definitions": "A cell's barrier is the highest top on the lowest chain of hops found that takes the guest from its lowest site to a site at least 10 Å away, and counts from the lowest site. The search, in r²SCAN, pulled the guest from the low sites in many directions, ran elastic bands between some of them, converged the saddles that mattered, and relaxed to both sides of each. The other methods were run only at the first site and r²SCAN's one or two highest tops, so they can miss their own highest. It's that atom's own barrier, with no field and no other defect. The charge is the whole cell's, and the barrier has no correction for its images. The film's strain energy is that of its atoms as they stand, with the guest taken away, over the untouched film. Its lasting change compares the last site with the first, each emptied and relaxed. Two of the film's atoms count as bonded up to 0.33 Å over their covalent radii's sum, unless both are Si, Ge, B or P and they share two or more N, O or C neighbours. A bond is listed as broken or made only if their distance also changes by over 0.5 Å, and a metal's contacts with metals, Si or Ge aren't listed.", "this_charge's_mean_energy_over_the_stablest_at_mid-gap_eV": {"r²SCAN": 0.0, "HSE06": 0.0}, "mean_barrier_eV": {"r²SCAN": 3.79, "r²SCAN+rVV10": 3.75, "PBEsol": 3.72, "HSE06": 3.85, "DD-PBE0": 4.03}, "methods_spread_percent_of_r²SCAN's": 8, "methods_agree_on_the_cells'_order": true, "rates": {"about": "log₁₀ of the rate a second of such a move, from each method's mean barrier, with an assumed prefactor of 10¹³ a second, no field, and the film and the charge unchanged. An error of 0.2 eV is 1.5 powers of ten at 400 °C.", "100 °C": {"r²SCAN": -38.2, "r²SCAN+rVV10": -37.6, "PBEsol": -37.2, "HSE06": -39.0, "DD-PBE0": -41.4, "r²SCAN's_slowest_and_fastest_cells": [-45.6, -30.8]}, "400 °C": {"r²SCAN": -15.4, "r²SCAN+rVV10": -15.1, "PBEsol": -14.9, "HSE06": -15.8, "DD-PBE0": -17.2, "r²SCAN's_slowest_and_fastest_cells": [-19.5, -11.3]}}, "by_cell": {"cell 1": {"search": "10 paths that a learned potential proposed, 527 pulls (113 of them drawing together atoms of the film that had lost a bond) and 11 bands met 238 sites and 47 converged saddles, in 19,464 force calls, of which the last 7,327 gained little or nothing.", "barrier_eV": {"r²SCAN": 3.24, "r²SCAN+rVV10": 3.21, "PBEsol": 3.33, "HSE06": 3.29, "DD-PBE0": 3.28}, "r²SCAN": {"lowest_site": {"film's_bonds_changed": {"broken": {"Si–O": 1}}, "neighbours_Å": "O 1.48, O 1.59, O 1.60", "guest's_Bader_charge_e": 1.77, "cell's_moment_μB": 0, "highest_filled_level": {"over_the_film's_valence_edge_eV": 2.58, "share_on_the_guest": 0.01}, "film's_strain_energy_eV": 8.2, "atoms_within_3.6_Å_of_the_guest_xyz": "O -1.30 0.69 -0.06; O 0.42 -1.52 -0.19; O 1.41 0.59 -0.46; Si 2.01 -1.04 -1.03; O 0.01 0.38 2.47; Si -2.69 0.10 -0.57; Si 2.13 2.05 -0.19; O 1.29 -1.11 -2.54; Si 0.01 -3.10 -0.29; O 0.89 3.02 0.14; O -2.42 -0.76 -1.91; Si -1.28 1.38 2.79; O -3.29 -0.94 0.54; O -1.09 2.74 1.97"}, "highest_top": {"distance_from_the_lowest_site_Å": 3.9, "film's_bonds_changed_since_then": {"made": {"Si–O": 1}}, "neighbours_Å": "O 1.66", "guest's_Bader_charge_e": 0.48, "cell's_moment_μB": 0, "highest_filled_level": {"over_the_film's_valence_edge_eV": 3.85, "share_on_the_guest": 0.59}, "film's_strain_energy_eV": 1.51, "atoms_within_3.6_Å_of_the_guest_xyz": "O 0.74 -0.19 -1.47; Si -0.24 -1.27 -2.41; O -0.22 -2.67 0.89; Si -0.64 -1.71 2.19; Si 2.44 -0.07 -1.67; O 2.02 0.98 1.95; O -1.68 -0.60 -2.43; O 3.09 0.14 -0.24; O -0.13 -2.69 -1.72; O 0.54 -0.96 3.03; O -2.06 -0.89 2.50; Si 1.04 0.56 3.18; Si 3.29 0.16 1.37"}, "hops": [{"top_eV": 2.08, "neighbours_at_the_top_Å": "O 1.47, O 1.63, O 1.80, Si 2.30", "next_site_eV": 0.69, "neighbours_there_Å": "O 1.45, O 1.67, Si 2.13", "guest_moves_Å": 2.7, "film's_largest_move_Å": 2.0, "lesser_sites_passed": 1}, {"top_eV": 1.41, "neighbours_at_the_top_Å": "O 1.38, Si 2.07", "next_site_eV": 1.14, "neighbours_there_Å": "O 1.40, Si 2.09", "guest_moves_Å": 1.7, "film's_largest_move_Å": 2.0}, {"top_eV": 3.24, "neighbours_at_the_top_Å": "O 1.66", "next_site_eV": 2.73, "neighbours_there_Å": "none (the nearest is O at 3.19)", "guest_moves_Å": 4.3, "film's_largest_move_Å": 1.1, "lesser_sites_passed": 2}, {"top_eV": 3.13, "neighbours_at_the_top_Å": "none (the nearest is O at 2.36)", "next_site_eV": 2.8, "neighbours_there_Å": "none (the nearest is O at 3.06)", "guest_moves_Å": 5.8, "film's_largest_move_Å": 0.1}], "film's_bonds_changed_at_the_end": {"made": {"Si–O": 1}}, "lasting_change_in_the_film_eV": 0.0}}, "cell 2": {"search": "4 paths that a learned potential proposed, 225 pulls (70 of them drawing together atoms of the film that had lost a bond) and 16 bands met 159 sites and 18 converged saddles, in 10,866 force calls, of which the last 7,177 gained little or nothing.", "barrier_eV": {"r²SCAN": 4.34, "r²SCAN+rVV10": 4.29, "PBEsol": 4.11, "HSE06": 4.42, "DD-PBE0": 4.78}, "r²SCAN": {"lowest_site": {"film's_bonds_changed": {"broken": {"Si–O": 2}, "made": {"Si–Si": 1}}, "neighbours_Å": "O 1.48, O 1.48, O 1.74", "cell's_moment_μB": 0, "film's_strain_energy_eV": 8.71, "atoms_within_3.6_Å_of_the_guest_xyz": "O 1.26 -0.01 0.76; O -0.19 0.18 -1.46; O -1.44 -0.66 0.72; Si 2.51 -0.93 0.40; Si -0.82 -0.85 -2.51; Si -2.75 -0.79 -0.36; Si -1.39 -1.28 2.30; O 2.34 -1.51 -1.11; O 0.12 -1.77 2.51; O -2.28 -1.23 -1.84; O 0.31 -3.22 0.26; Si 1.01 -2.83 1.68; O -3.52 0.62 -0.33"}, "highest_top": {"distance_from_the_lowest_site_Å": 1.9, "film's_bonds_changed_since_then": {"broken": {"Si–Si": 1, "Si–O": 2}, "made": {"Si–O": 2}}, "neighbours_Å": "O 1.49, O 1.56, O 1.68", "guest's_Bader_charge_e": 1.77, "cell's_moment_μB": 0, "film's_strain_energy_eV": 13.28, "atoms_within_3.6_Å_of_the_guest_xyz": "O -0.49 1.39 0.19; O -0.17 -1.11 1.08; O 0.73 -0.55 -1.41; Si -1.28 -2.16 0.60; O -2.48 -1.29 -0.08; Si 2.11 -1.41 -1.45; Si -1.04 2.85 0.41; O -0.65 -3.02 -0.64; O -1.50 -1.22 -2.57; O 2.01 -2.73 -0.56; Si -0.08 -1.33 -3.30; O 2.87 1.24 -1.71; Si -2.79 -1.46 -1.66"}, "hops": [{"top_eV": 4.29, "neighbours_at_the_top_Å": "O 1.45, O 1.72, O 1.86", "next_site_eV": 2.31, "neighbours_there_Å": "O 1.46, O 1.69, O 1.75", "guest_moves_Å": 1.6, "film's_largest_move_Å": 3.1}, {"top_eV": 4.29, "neighbours_at_the_top_Å": "O 1.46, O 1.49, O 1.80", "next_site_eV": 2.15, "neighbours_there_Å": "O 1.52, O 1.54, O 1.55", "guest_moves_Å": 1.0, "film's_largest_move_Å": 2.4, "lesser_sites_passed": 2}, {"top_eV": 4.34, "neighbours_at_the_top_Å": "O 1.49, O 1.56, O 1.68", "next_site_eV": 0.88, "neighbours_there_Å": "O 1.45, O 1.54, O 1.61", "guest_moves_Å": 2.6, "film's_largest_move_Å": 2.1}, {"top_eV": 4.23, "neighbours_at_the_top_Å": "O 1.47, O 1.60, O 1.61", "next_site_eV": 1.26, "neighbours_there_Å": "O 1.50, O 1.69, O 1.70, O 1.82", "guest_moves_Å": 3.1, "film's_largest_move_Å": 2.2, "lesser_sites_passed": 2}, {"top_eV": 3.24, "neighbours_at_the_top_Å": "O 1.47, O 1.54, O 1.72, Si 2.59", "next_site_eV": 1.32, "neighbours_there_Å": "O 1.46, O 1.74, Si 2.15", "guest_moves_Å": 3.2, "film's_largest_move_Å": 1.5, "lesser_sites_passed": 1}, {"top_eV": 4.11, "neighbours_at_the_top_Å": "O 1.50, O 1.60, O 1.72", "next_site_eV": 1.2, "neighbours_there_Å": "O 1.44, O 1.58, O 1.59", "guest_moves_Å": 2.0, "film's_largest_move_Å": 1.8, "lesser_sites_passed": 1}], "film's_bonds_changed_at_the_end": {"broken": {"Si–Si": 1, "Si–O": 1}, "made": {"Si–O": 2}}, "lasting_change_in_the_film_eV": -6.12}}}, "doubts": ["Some of these results are doubtful; see the notes after them."], "notes_on_the_results": {"doubts": ["In cell 2 the guest leaves the film damaged, so a lower way probably exists, which may be a collective one."]}, "run_times": ["further relaxations at one charge, in r²SCAN at the searches' cutoff, in our DFT code, 2 runs (109 atoms): 56 to 69 s each on one H100.", "a stretch of the search for hops, in r²SCAN at the searches' cutoff, in our DFT code, 4 runs (109 atoms): 468 to 1,455 s each on one H100.", "searches for saddles and their ends with a learned potential, and not DFT, 4 runs (109 atoms): 334 to 542 s each on one shared H100.", "saddles from proposed paths, in r²SCAN at the searches' cutoff, in our DFT code, 2 runs (109 atoms): 71 to 201 s each on one H100.", "single points in r²SCAN, with the search for lower states, in our DFT code, 7 runs (108 to 109 atoms): 116 to 1,140 s each on 8 vCPUs (AMD EPYC 9755).", "single points in r²SCAN, then r²SCAN+rVV10, then PBEsol, with the search for lower states, in our DFT code, 6 runs (109 atoms): 74 to 548 s each on 8 vCPUs (AMD EPYC 9755).", "single points in HSE06, then DD-PBE0, with the search for lower states, in our DFT code, 6 runs (109 atoms): 17 to 22 s each on one H100.", "relaxations of the film with the guest taken out, in r²SCAN at the searches' cutoff, in our DFT code, 2 runs (108 atoms): 222 to 242 s each on 4 vCPUs (AMD EPYC 9755)."]}